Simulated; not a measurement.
{"step": "(Cp)* → cyclo[CCHCHCHCH]* + H*", "covered_by": "O*, 6 in the cell, or 5.5 a nm²", "abbreviations": {"Cp": "cyclopentadienyl, C5H5"}, "face": "Ir(211)", "about": "Part of a network of reactions for the thermal atomic layer deposition of Ir on itself. The slab was cut from the crystal at rev-vdW-DF2's lattice (a = 3.859 Å), and is 8.5 Å thick, with its lowest 50% of atoms held. It has (111) terraces three atoms wide, between (100) steps. In rev-vdW-DF2's tests of this slab with Cl, CO and an adatom, a finer k-mesh than the energies' moved an energy of adsorption by up to 0.008 eV (0.4%), a wider cell (where the site was the same) by 0.009 eV (0.5%), and more held layers by 0.02 eV (1.2%), where the percentages are of those energies' mean size.", "method": "Plane-wave PAW DFT in our DFT code. rev-vdW-DF2 made the structures and vibrations, from starts that learned potentials proposed, and r²SCAN+rVV10, optB88-vdW and RPBE are single points on those structures. optB88-vdW is close kin to rev-vdW-DF2, so their agreement shows little. RPBE has no dispersion, so it binds large fragments too weakly, to the slab and to each other. A star marks what is adsorbed. Energies are electronic, with no zero-point energy unless they say so. PET-MAD ran with D3 dispersion. The slab is Ir72, with its lowest 36 atoms held, in a cell of 1.09 nm² by 25 Å, with a dipole correction. Its k-mesh is 2×2 shifted for structures and 3×3 shifted for energies, which are extrapolated from a Gaussian smearing of 0.2 eV. Each energy had a search for lower electronic states. rev-vdW-DF2's also tested for a magnet, and the other methods have spin only where it found one. In a bond or a structure the slab's atoms are marked (s) and the layer's (l), and z is from the slab's highest atom under the layer alone. Atoms count as bonded within 1.22 times the sum of their covalent radii plus 0.1 Å, and hollows of different stacking aren't told apart. Wavenumbers are with the slab held still, so by the reduced mass the stretch of a bond to one of its atoms is too low, by up to about half where that atom is much the lighter. The layer is held still too, so the stretch of a heavy atom's bond to one of its light atoms can be several times too low. The layer's copies are spectators, and whatever the equation names is added to them. Every structure has that same count, which stay whole on the slab but are arranged anew, and its energy is taken against the layer alone, as its own search arranged it, which needn't be the lowest way. What is added can squeeze the spectators into the rest of a small cell, which can cost more than on a wide face at this coverage. Only a metal atom that is added, bare or in a complex, may bond to spectators, and not if one of its ligands is their like. Any other bond to one counts as another species, and so as another step. Whether such a layer would form, or last at a process's temperature, isn't tested here. Each reactant and product is at its lowest found, in a cell of its own with the whole layer.", "the_layer_alone_in_rev-vdW-DF2": {"copies_by_their_bonds": {"O to 2 Ir": 4, "O to 3 Ir": 2}}, "search": "The learned potential PET-MAD began 18 scans and 40 guesses with the bonds half made, tried tops in 80 further arrangements of the spectators, and refined the lowest. DFT tried 3 of its lowest paths, and a lower one may exist. Moves between sites, of the spectators too, are taken to be faster than the step.", "known_errors": ["Against 15 barriers of small molecules on Ru, Rh, Ir and NiAl, derived from measurements (three are those of functionals that match molecular beams, one of them RPBE), the mean absolute error was 0.41 eV (46% of the mean size) in rev-vdW-DF2, 0.50 (55%) in r²SCAN+rVV10, 0.35 (39%) in optB88-vdW and 0.16 (18%) in RPBE. On average rev-vdW-DF2 put the 7 from the gas 0.56 eV (77%) too low, the 5 splittings on the surface 0.29 eV (31%) too low and the 3 recombinations 0.28 eV (22%) too high. In rev-vdW-DF2, 29 differences between them of over 0.2 eV (0.87 on average) were 58% off, and 86% had the right sign. So rev-vdW-DF2 missed our pass mark (0.2 eV and 25%, with differences under 50% off and 85% right in sign). RPBE met it. Trends between faces are barely tested. No measured case had a halogen, a precursor or a large ligand, or was on Mo or a silicide.", "That check is of clean faces. Among spectators only two values were checked, water's binding among O on Ru and CO's barrier to burning among O on Rh (with 0.44 of a layer, against the measured 0.5), and the mean absolute error was 0.18 eV (20% of the mean size) in rev-vdW-DF2, 0.33 (37%) in r²SCAN+rVV10, 0.18 (21%) in optB88-vdW and 0.27 (30%) in RPBE. These are too few for a pass.", "A lower arrangement may exist. A fragment that is no step's reactant has seldom had such a start.", "Of 161 random states and tops on covered faces, a search twice as long from another seed found one lower by over 0.1 eV for 29 (18%), by 1.12 eV at most, and only a higher one for 25. It found one for 1 of the 2 that had none.", "In 14 random cases with no spin in the narrower cells, VASP's r²SCAN+rVV10 gave the saddles' heights over their two ends within 0.008 eV of this program's on average (1.0% of their mean size), and 0.04 eV at worst."], "outcome": "The top is a saddle that was converged on DFT's forces, with a negative curvature along its mode. DFT relaxations from its two sides gave the structures before and after it. Those could stop at 0.05 eV/Å, so either may be a shelf and no true minimum.", "top_above_the_reactants_eV": {"covered": {"rev-vdW-DF2": 1.07, "r²SCAN+rVV10": 1.15, "optB88-vdW": 1.09, "RPBE": 1.05, "range": "0.10 eV, 9% of their mean size (0.08 eV without RPBE)"}, "clean": {"rev-vdW-DF2": 1.16, "r²SCAN+rVV10": 1.06, "optB88-vdW": 1.3, "RPBE": 1.56}}, "top_above_the_products_eV": {"covered": {"rev-vdW-DF2": 0.9, "r²SCAN+rVV10": 1.06, "optB88-vdW": 0.79, "RPBE": 0.7, "range": "0.36 eV, 42% of their mean size (0.27 eV without RPBE)"}, "clean": {"rev-vdW-DF2": 1.05, "r²SCAN+rVV10": 1.15, "optB88-vdW": 1.05, "RPBE": 1.05}}, "reaction_energy_eV": {"covered": {"rev-vdW-DF2": 0.17, "r²SCAN+rVV10": 0.09, "optB88-vdW": 0.29, "RPBE": 0.34, "range": "0.25 eV, 112% of their mean size (0.20 eV without RPBE)", "signs": "agree"}, "clean": {"rev-vdW-DF2": 0.11, "r²SCAN+rVV10": -0.1, "optB88-vdW": 0.25, "RPBE": 0.51}}, "rise_of_the_top_from_the_clean_face_eV": {"rev-vdW-DF2": 1.05, "r²SCAN+rVV10": 1.28, "optB88-vdW": 0.88, "RPBE": 0.9, "range": "0.40 eV, 39% of their mean size (0.40 eV without RPBE)", "signs": "agree"}, "rates": {"about": "By transition-state theory, at kT/h over the highest in free energy of the top and the two sides, with no tunnelling, diffusion or count of equivalent paths. Where two fragments meet, a constant is per site, and is to be multiplied by both coverages. The adsorbate's atoms vibrate harmonically on a rigid slab, with imaginary modes and those under 50 cm⁻¹ raised to that, which understates the entropy of what is loosely bound. They leave out the layer's own vibrations and the entropy of its arrangements.", "°C": [200, 300, 400], "forward": {"rev-vdW-DF2_zero_point_change_to_the_top_eV": -0.19, "rev-vdW-DF2_prefactor_over_the_top_at_300_°C_per_s": "2.4e+13", "log10_rate_constant_per_s": {"rev-vdW-DF2": [4.0, 5.7, 6.9], "r²SCAN+rVV10": [3.1, 5.0, 6.3], "optB88-vdW": [3.8, 5.5, 6.8], "RPBE": [4.2, 5.9, 7.1], "range": [1.1, 0.9, 0.8], "range_without_RPBE": [0.9, 0.7, 0.6]}}, "backward": {"rev-vdW-DF2_zero_point_change_to_the_top_eV": -0.06, "rev-vdW-DF2_prefactor_over_the_top_at_300_°C_per_s": "3.9e+13", "log10_rate_constant_per_s": {"rev-vdW-DF2": [4.6, 6.2, 7.4], "r²SCAN+rVV10": [2.9, 4.8, 6.2], "optB88-vdW": [5.7, 7.1, 8.2], "RPBE": [6.6, 7.9, 8.8], "range": [3.7, 3.1, 2.6], "range_without_RPBE": [2.8, 2.3, 2.0]}}}, "in_rev-vdW-DF2": {"apart": {"(Cp)*": "C to 1 Ir (×5)", "cyclo[CCHCHCHCH]*": "C to 2 Ir; C to 1 Ir (×4)", "H*": "H to 2 Ir"}, "along_the_path": {"before": {"eV_against_the_top_on_the_structures_mesh": -0.56, "parting_C9–H10_Å": 1.16, "bonded": "C to 1 Ir (×4); C to 2 Ir; H to 1 Ir"}, "top": {"eV_against_the_top_on_the_structures_mesh": 0.0, "parting_C9–H10_Å": 1.61, "bonded": "C to 1 Ir (×3); H to 1 Ir"}, "after": {"eV_against_the_top_on_the_structures_mesh": -0.41, "parting_C9–H10_Å": 2.89, "bonded": "C to 1 Ir (×2); C to 3 Ir; H to 2 Ir"}}, "at_the_top": {"bonds_to_the_slab_Å": {"C1–Ir(s)": [2.24], "C7–Ir(s)": [2.24], "C9–Ir(s)": [2.05], "H10–Ir(s)": [1.69]}, "own_bonds_Å": {"C1–C3": 1.46, "C3–C5": 1.37, "C5–C7": 1.46, "C1–C9": 1.48, "C7–C9": 1.48}, "bader_charge_e": -0.06, "bader_charges_e": {"C1": -0.11, "C3": -0.01, "C5": -0.01, "C7": -0.11, "C9": -0.15}, "work_function_eV": {"the_layer_alone": 6.39, "with_it": 5.84}, "wavenumbers_cm-1": "725i 101 159 193 215 265 377 549 574 609 751 784 792 819 853 914 962 1003 1034 1088 1114 1241 1257 1343 1462 1611 3056 3062 3128 3144", "to_the_nearest_spectators_Å": ["H10–O(l) 2.74", "H8–O(l) 2.99", "C3–O(l) 3.03"], "structure_Å": "C1 0.00 0.00 1.12; H2 -1.07 0.18 1.23; C3 0.92 0.36 2.19; H4 0.76 1.20 2.87; C5 1.99 -0.49 2.20; H6 2.84 -0.45 2.88; C7 1.85 -1.47 1.14; H8 2.26 -2.48 1.24; C9 0.51 -1.25 0.54; H10 -0.36 -2.49 1.07; Ir(s) 0.52 1.00 -0.81; Ir(s) 2.69 -0.76 -0.81; Ir(s) 0.21 -1.60 -1.46; Ir(s) -1.23 -3.37 -0.08; O(l) -2.96 -3.38 0.98; O(l) 2.23 -5.47 1.17; O(l) 2.19 2.99 1.38"}}, "run_times": ["a search for a fragment's layers with the learned potential PET-MAD (94 atoms): 4,144 s on 16 vCPUs (AMD EPYC).", "anneals by molecular dynamics, and relaxations with a learned potential, and not DFT (78 atoms): 86 s on one shared H100.", "relaxations with a learned potential, and not DFT (78 atoms): 1 s on one shared H100.", "rev-vdW-DF2 relaxation of a slab in our DFT code, 5 runs (78 atoms): 64 to 499 s each on 16 vCPUs (AMD EPYC, Intel Xeon).", "rev-vdW-DF2 single point on a slab in our DFT code, with a search for lower electronic states, 3 runs (78 to 88 atoms): 34 to 1,474 s each on 16 vCPUs (AMD EPYC, Intel Xeon).", "a search for a fragment's poses with the learned potential PET-MAD (82 atoms): 530 s on 16 vCPUs (AMD EPYC).", "a search for a step's saddles with the learned potential PET-MAD, 2 runs (82 to 88 atoms): 524 to 1,329 s each on 16 vCPUs (AMD EPYC).", "a search for a fragment's poses among spectators with the learned potential PET-MAD (88 atoms): 329 s on 16 vCPUs (AMD EPYC).", "rev-vdW-DF2 search for a saddle and its ends in our DFT code, with the learned potential PET-MAD choosing the steps (88 atoms): 2,906 s on 16 vCPUs (Intel Xeon).", "r²SCAN+rVV10 single point on a slab in our DFT code, with a search for lower electronic states, 2 runs (78 to 88 atoms): 156 to 615 s each on 16 vCPUs (AMD EPYC, Intel Xeon).", "optB88-vdW single point on a slab in our DFT code, with a search for lower electronic states, 2 runs (78 to 88 atoms): 65 to 203 s each on 16 vCPUs (AMD EPYC, Intel Xeon).", "RPBE single point on a slab in our DFT code, with a search for lower electronic states, 2 runs (78 to 88 atoms): 52 to 61 s each on 16 vCPUs (AMD EPYC).", "rev-vdW-DF2 force constants of an adsorbate by finite differences in our DFT code, 2 runs (88 atoms): 876 to 2,215 s each on 16 vCPUs (Intel Xeon)."]}